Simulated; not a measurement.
{"formula": "SrMgAsH", "space_group": "P4/nmm", "property": "band gap", "method": {"name": "HSE06, without phonons or spin–orbit coupling, but for the values that name the coupling", "program": "dft", "known_error": "In our tests on 150 semiconductors to which it gave 1 to 4 eV, HSE06 missed the measured gap by 0.3 eV on average, and was up to about 1 eV too narrow in ionic ones."}, "notes": ["HSE06's band edges were sought on its k-mesh, at points where the ground state's bands lie at or near their edges, and where its own levels pointed to a narrower gap. So a place that symmetry doesn't fix is usually taken from those bands, and is only rough.", "Coordinates of k are in the reciprocal axes of the conventional cell."], "values": {"band_gap_eV": 1.89, "gap_type": "indirect", "valence_top_at": "near k = (0.07, 0.07, 0.5)", "conduction_bottom_at": "M", "least_direct_gap_eV": 2.08, "least_direct_gap_at": "Γ", "band_gap_with_spin_orbit_eV": 1.85}, "structure": {"origin_choice": 2, "cell": {"a": 4.278, "c": 9.008}, "sites": [["Sr", "2c", 0.25, 0.25, 0.3561], ["Mg", "2a", 0.75, 0.25, 0], ["As", "2c", 0.25, 0.25, 0.8237], ["H", "2b", 0.75, 0.25, 0.5]], "relaxed_in": "r²SCAN", "starting_structure": "a calculated one, made by putting other elements into a structure from the Materials Project or the Crystallography Open Database and relaxing it with the learned potential PET-OMat"}, "ground_state": {"method": "r²SCAN", "program": "dft", "energy_above_hull_meV_per_atom": 10, "band_gap_eV": 1.68, "magnetic_order": "none"}, "notes_on_the_results": {"notes": ["The gap with spin–orbit coupling is HSE06's, less the 0.04 eV that the coupling takes from the gap in r²SCAN on this structure."]}, "run_times": {"this_property": ["HSE06 single point with band energies (8 atoms, 64 k-points, bands at 1 k-point): 13 s on 16 vCPUs (Intel Xeon).", "r²SCAN+SOC single point with band energies (8 atoms, 64 k-points, with a search for the band edges over many further k-points): 7 s on 16 vCPUs (Intel Xeon).", "Together these used 5.3 vCPU-minutes.", "Of these, the runs added for a study of the band edges with spin–orbit coupling (methods run: r²SCAN+SOC) used 1.9 vCPU-minutes.", "A calculation may also rest on runs that weren't added for it."]}}